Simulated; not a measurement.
{"what": "Modifying a surface, as before an etch: added HCl, on bare monoclinic WO₃(001)", "coverage": "3 HCl molecules in the cell, which is 2.8 per nm², or 3/2 for each (1×1) cell of the unreconstructed face", "series": "The coverage changes, through 1, 2, 3, 4 and 6 in the cell.", "method": "Plane-wave PAW DFT in our DFT code, with a smooth cutoff centred on 570 eV, a Γ-centred 2×2 mesh, a dipole correction, and Gaussian smearing of 0.02 eV, extrapolated to zero. Slabs and gases were relaxed in r²SCAN+rVV10. RPBE, rev-vdW-DF2 and HSE06 are single points on the r²SCAN+rVV10 structures and lattice, and of those only rev-vdW-DF2 has dispersion. The cell keeps the untreated lattice, so a modified layer can be strained. Energies have no zero-point, thermal or spin–orbit terms, and none is a barrier. Each slab's energy had a search for lower electronic states, spin-polarised ones included (a lighter one in HSE06). Each gas is the lowest of a few shapes, in each functional's own lowest spin, which needn't be the measured ground state.", "starting_surface": "W₃₂O₉₆, over 108.5 Å². The slab was cut from the bulk crystal, with 4 layers of octahedra, of which the lowest 2 are held. Half of the outer W keep their upright O. Its back is bare and relaxed. The crystal's relaxed lattice is up to 2.5% from the measured one (Acta Cryst. B 25, 1420), and the slab's W planes lie 3 to 4% further apart than in that relaxed crystal.", "search": "Basin hopping with short anneals, on the learned potentials PET-MAD-XS and PET-MAD-S (1.6), which have no spin, tried 5,188 structures, with the added atoms on the surface, in its bonds and beneath it. The lowest structures with other added elements were also tried here, first on a learned potential. The surface's own atoms could move, but none was added or lost. A structure didn't count if a molecule had come off (but for a hydride that hydrogen bonds hold), if two like added atoms had bonded, if one lay among the held atoms, or if it stood over 6 Å above the starting top. DFT calculated 16 of them and relaxed 13, with PET-MAD-S choosing the optimiser's steps. The lowest in this cell needn't be the real surface's form, nor one that it can reach.", "known_errors": "This surface's values haven't been checked against measurements. On elemental metals, r²SCAN+rVV10 overbound 14 measured adatoms by a mean 12% of their bonds (0.41 eV), and RPBE erred by 5%. Against nine measured enthalpies of reactions among main-group gases, the bare electronic energies were off by a mean 2% (0.16 eV) in r²SCAN+rVV10, 8% in RPBE, 5% in rev-vdW-DF2 and 2% in HSE06. Against four of tungsten's fluorides, which also lack spin–orbit coupling, r²SCAN+rVV10 overbound by a mean 7% (0.9 eV). Removal energies haven't been checked against measurements, and aren't etch rates. They can jump by several eV between coverages, with how well the hole heals. Of about 1,600 whose remaining atoms another calculation also reached, a fifth were over 10% lower with the rest in its lowest known form. RPBE's removal energies can be far below the others'. In one test each on Si, TiN and HfO₂, relaxing the slabs in RPBE at its own volume raised them by 1, 5 and 19% (up to 0.65 eV), which closed under a fifth of that difference. A second search, twice as hard and from another seed, ended over 0.05 eV a cell above or below the first in 3 of 78 plain overlayers, and in 33 of 76 rebuilt layers. Those 33 differed by a median 3% of the mean reaction energy (0.04 eV), and four by over 10%. On the same structures and one k-point, VASP differed from our DFT code by a mean 0.7% in both 173 reaction energies (0.01 eV) and 100 removal energies (0.03 eV).", "lowest_structure_in_r²SCAN+rVV10": "The added atoms lie on the surface, and break none of its back bonds. Still whole: 0 of the 3 HCl. Formed, and still on the surface: 1 H₂O (1 bonded to an atom of the surface).", "reaction_energies_eV (negative is downhill)": [{"reaction": "HCl(g) → HCl(surface, split or whole)", "mean_from_the_starting_surface": {"r²SCAN+rVV10": -0.92, "RPBE": 0.05, "rev-vdW-DF2": -0.75, "HSE06": -0.45}, "methods_on_its_sign": "they disagree, though the two with dispersion agree", "mean_from_2_to_3_in_the_cell": {"r²SCAN+rVV10": -0.92, "RPBE": 0.07, "rev-vdW-DF2": -0.74, "HSE06": -0.47}}], "taking_off_an_atom": {"about": "The energy to take one atom of the surface into the gas, alone or with ligands from within 5 Å. PET-MAD-S ranked up to 12 unlike atoms that have enough within that reach, mostly with only their own and the nearest others, and DFT relaxed what the easiest of those left behind. That had no further search, so each value is an upper bound on its reaction's energy in this cell. A lone atom was taken from a modified site. Bonds and moves are net changes, since a like atom can drop into the hole. Only these products were tried.", "from_this_surface": [{"leaves_as": "WO₂Cl₂(g)", "its_unpaired_electrons_in_r²SCAN+rVV10": 0, "energy_eV": {"r²SCAN+rVV10": 4.18, "RPBE": 0.86, "rev-vdW-DF2": 3.53, "HSE06": 2.53}, "methods_on_the_sign": "they agree", "bonds_cut": {"W–O": 5, "O–H": 1, "W–Cl": 2}, "net_bonds_gained_by_the_rest": {"O–H": 1}, "its_ligands": "It had 2 of its 4 ligands, and took 2 from other atoms.", "atoms_tried": 6, "largest_move_of_the_rest_Å": 2.18}, {"leaves_as": "H₂O(g)", "its_unpaired_electrons_in_r²SCAN+rVV10": 0, "energy_eV": {"r²SCAN+rVV10": 1.3, "RPBE": 0.38, "rev-vdW-DF2": 1.1, "HSE06": 0.89}, "methods_on_the_sign": "they agree", "bonds_cut": {"W–O": 1}, "its_ligands": "It had 2 of its 2 ligands already.", "atoms_tried": 12, "largest_move_of_the_rest_Å": 0.4}]}, "the_modified_layer": {"about": "All in r²SCAN+rVV10, as means over each group. For the surface's own atoms, two numbers are the values before and after the modification. Bonds are judged by distance. A back bond joins two of the starting surface's atoms, other than H and terminal groups, and counts as broken once it's 25% longer or another atom has gone into it. ICOHP (more negative for a stronger covalent bond, and not a bond energy) and the bond order ICOBI come from our DFT code's own, still provisional projection, and compare only between bonds of the same elements. Bader's charges are left out where their basins are in doubt. Löwdin's depend on the projection, and show only trends.", "added_atoms": [{"atoms": "3 Cl, bonded to 1 W", "height_over_those_Å": 2.37, "Bader_charge_e": -0.54, "Löwdin_charge_e": -0.32, "Cl–W": {"length_Å": 2.39, "range_Å": [2.3, 2.49], "ICOHP_eV": -4.2, "ICOBI": 0.68}}, {"atoms": "3 H, bonded to 1 O", "height_over_those_Å": 0.3, "Bader_charge_e": 0.63, "Löwdin_charge_e": 0.41, "H–O": {"length_Å": 0.987, "ICOHP_eV": -8.88, "ICOBI": 0.71}}], "lowest_and_highest_added_atom_over_the_starting_top_Å": [-0.03, 0.27], "mean_distance_to_the_nearest_like_added_atom_Å": {"Cl": 4.07, "H": 2.9}, "the_surface's_atoms": [{"atoms": "1 O, bonded to 1 H of the added atoms", "rise_Å": -0.24, "Bader_charge_e": [-0.8, -1.08], "change_of_Löwdin_charge_e": -0.16}, {"atoms": "1 O, bonded to 2 H of the added atoms", "rise_Å": -0.21, "Bader_charge_e": [-0.79, -1.21], "change_of_Löwdin_charge_e": -0.26}, {"atoms": "3 W, bonded to 1 Cl of the added atoms", "rise_Å": -0.11, "Bader_charge_e": [3.12, 3.1], "change_of_Löwdin_charge_e": -0.11, "back_bonds_an_atom": {"before": 5.0, "kept": 5.0}, "kept_back_bonds": {"to": "O", "length_Å": [1.903, 1.901], "ICOHP_eV": [-7.01, -7.02], "ICOBI": [0.899, 0.906]}}], "broken_back_bonds_in_the_cell": 0}, "levels_eV": {"about": "The edges are the highest filled and lowest empty levels on the mesh, from the vacuum over the top face. The whole slab's are often states of its untreated back, so the upper half's take only levels with a third or more of their weight above about the starting slab's middle, and can jump by 1 eV or more as a level crosses that share. They are a thin slab's, which may be surface states, and aren't the bulk's ionisation energy or electron affinity.", "edges": {"r²SCAN+rVV10": {"before": {"whole_slab": [-8.25, -6.91], "upper_half": [-8.25, -6.83]}, "after": {"whole_slab": [-7.96, -7.07], "upper_half": [-7.96, -6.4]}}, "HSE06": {"before": {"whole_slab": [-9.0, -6.79], "upper_half": [-9.0, -6.71]}, "after": {"whole_slab": [-8.57, -6.97], "upper_half": [-8.57, -6.27]}}}, "rise_of_the_vacuum_level_over_the_held_atoms'_potential": {"r²SCAN+rVV10": 0.15, "RPBE": 0.16, "rev-vdW-DF2": 0.1, "HSE06": 0.17}}, "other_structures": {"others_that_r²SCAN+rVV10_relaxed_to_within_0.01_to_0.2_eV_a_cell": 1, "some_with_other_sites_or_bonds (which needn't be the next lowest)": [{"r²SCAN+rVV10_energy_above_this_one_eV_a_cell": 1.63, "added_atoms": "3 Cl bonded to 1 W; 3 H bonded to 1 O. Broken bonds of the surface's own: 1."}]}, "structure": {"about": "Relaxed in r²SCAN+rVV10, in Cartesian Å, and without its 100 deepest atoms.", "cell": [[10.416, 0.0, 0.0], [-0.042, 10.416, 0.0], [0.0, 0.0, 35.0]], "added": ["Cl 6.60 8.67 18.11", "H 4.84 7.20 17.97", "Cl 9.36 1.32 17.92", "H 3.28 7.06 17.89", "H 7.82 2.50 17.89", "Cl 9.76 6.15 17.81"], "others": ["O 1.41 3.52 17.72", "O 4.12 6.63 17.64", "O 1.79 8.28 17.60", "O 7.05 3.08 17.59", "O 3.28 2.36 16.08", "W 1.81 3.50 16.08", "O 2.82 10.28 16.07", "O 5.34 4.66 16.05", "O 0.11 9.85 16.01", "W 1.62 8.85 16.00", "O 2.79 5.09 15.94", "W 6.84 3.67 15.88", "O 7.99 5.03 15.87", "O 7.90 10.28 15.85", "W 7.00 8.73 15.85", "O 8.40 7.67 15.82", "O 5.32 9.84 15.56", "O 5.78 7.22 15.56", "O 0.67 2.01 15.49", "W 9.53 1.06 15.45", "W 9.68 6.07 15.43", "O 0.25 4.56 15.41", "W 4.21 6.24 15.40", "O 5.74 2.04 15.40", "O 8.38 2.46 15.36", "W 4.32 0.90 15.33", "O 0.61 7.28 15.33", "O 3.16 7.69 15.31"]}, "run_times": ["r²SCAN+rVV10 relaxation of the starting surface in our DFT code, with other functionals' single points (128 atoms): 674 s on 16 vCPUs (AMD EPYC).", "r²SCAN+rVV10 relaxations of a gas in our DFT code, with other functionals' single points, 3 runs (2 to 5 atoms): 291 to 800 s each on 8 vCPUs (AMD EPYC, Intel Xeon).", "relaxations with the treatment undone, on the learned potential PET-MAD-S (1.6): 70 s on 16 vCPUs (Intel Xeon 6975P-C).", "HSE06 single points in our DFT code, from r²SCAN+rVV10's states, 2 runs (128 to 134 atoms): 51 to 127 s each on one H100.", "basin hopping on the learned potentials PET-MAD-XS and PET-MAD-S (1.6), 2 runs (134 atoms): 1,580 to 2,063 s each on 16 vCPUs (AMD EPYC).", "r²SCAN+rVV10 relaxations of a coverage's candidates in our DFT code, with other functionals' single points (134 atoms): 4,604 s on 16 vCPUs (AMD EPYC).", "relaxations with a learned potential, and not DFT, 2 runs (134 atoms): 2 to 3 s each on one shared H100.", "r²SCAN+rVV10 relaxations of the surfaces that products leave behind, in our DFT code, with other functionals' single points (131 atoms): 2,422 s on 16 vCPUs (AMD EPYC)."]}